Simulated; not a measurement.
{"material": "HfOs on GaP(110)", "family": "metallic compounds on III–V and II–VI semiconductors", "design": {"semiconductor": "GaP", "face": "(110)", "contact": "HfOs"}, "name": "HfOs on GaP(110)", "semiconductor": "GaP", "semiconductor_face": "(110)", "contact": "HfOs", "contact_structure": "relaxed from COD 1523505", "contact_space_group": "Pm-3m", "spin": "none, so any magnetic order is left out", "terminating_element": null, "segregated_element": null, "method": "Periodic cells of alternating semiconductor and contact, each with two interfaces and its own orientation of the contact, which takes the strain. The learned potential PET-MAD chose each cell's endings and arrangement. Our DFT code then relaxed all but the semiconductor's middle in r²SCAN (PAW, 480 eV). A barrier joins r²SCAN's Fermi level to the bulk's HSE06 band edges through the electrostatic potential in that middle, with spin–orbit coupling in the valence edge. It and the interface energy are means of the cell's two interfaces. The interface energy is against the bulk semiconductor and the strained contact, whose strain energy is the learned potential's, at the chemical potentials given, which are in the middle of any range that is left free, and against the pure element for any added atoms. That with no reservoir has each cell at the potentials that favour it least, of those that the two crystals allow. A relaxation has settled once its forces are under 0.12 eV/Å and the next step promises under 0.03 eV, or once they are under 0.35 eV/Å and two steps have gained under 0.03 eV.", "check_against_measurements": {"summary": "This method failed its comparison with measurements on such contacts. Against 47 published barriers of cleanly laid contacts on III–V crystals, nearly all pure metals and two on an antimony-covered face, it was 0.30 eV off (root mean square), and 0.19 eV too low on average. The difference between two contacts on one crystal was 0.22 eV off, which is worse than the 0.17 eV of predicting none, though the difference between two semiconductors under one metal did beat that. These compounds, the ordered alloys and interface energies are unchecked. So these values are this method's, and aren't known to be a real contact's.", "properties": {}}, "notes": ["every interface is clean and at 0 K; the search lets the outer 3 to 4 Å of each crystal mix, which for a reactive metal can take up most or all of the contact, as that may be only 11 Å thick", "the search is short and can miss the lowest arrangement, and the barriers have no image lowering or band bending", "the k-mesh is shifted to leave out the zone's centre, so states at a band's very edge aren't sampled; a negative barrier means that the Fermi level lies in the band, and its size is rough", "VASP supplied the band edges' small steps from the k-mesh to the true extrema, and the spin–orbit shift"], "caution": "Some of these results are doubtful; see the notes after them.", "electron_barrier_eV": 1.01, "hole_barrier_eV": 1.22, "hse06_band_gap_eV": 2.23, "interface_energy_J_per_m2": 0.83, "interface_energy_with_no_reservoir_J_per_m2": 1.66, "values_are": "means over the cells", "cells_without_a_result": 0, "barrier_standard_error_eV": 0.1, "barrier_standard_error_is": "from the 0.14 eV by which such a contact's cells usually scatter", "chemical_potentials_against_the_elements_eV": {"Ga": -0.53, "P": -0.53, "Hf": -0.77, "Os": -0.77}, "cells": [{"contact_face": "(100)", "contact_strains_percent": [2.9, -3.0], "area_angstrom2": 63.0, "formula": "Ga33Hf30Os24P38", "electron_barrier_eV": 0.99, "hole_barrier_eV": 1.25, "interface_energy_J_per_m2": 0.79, "rough_electron_barriers_at_the_semiconductors_upper_and_lower_faces_from_the_field_in_its_middle_eV": [1.1, 0.87], "k_mesh": [4, 4, 1], "largest_force_eV_per_angstrom": 0.102, "relaxation_settled": true, "thickest_mixed_layer_angstrom": 0.0, "contact_atoms": 54, "contact_atoms_over_3.6_angstrom_from_the_semiconductors": 37, "structure_from_the_learned_potential": {"lattice_angstrom": [[3.854, 5.45, 0.0], [-7.707, 5.45, 0.0], [-0.55, 4.055, 37.5]], "species": ["Hf", "Hf", "Hf", "Hf", "Hf", "Hf", "Os", "Os", "Os", "Os", "Os", "Os", "Hf", "Hf", "Hf", "Hf", "Hf", "Hf", "P", "P", "P", "P", "P", "Ga", "Ga", "Ga", "Ga", "Ga", "Ga", "P", "P", "P", "Ga", "P", "Ga", "P", "Ga", "P", "Ga", "P", "Ga", "P", "Ga", "P", "Ga", "P", "Ga", "P", "Ga", "P", "Ga", "P", "Ga", "P", "Ga", "P", "Ga", "P", "Ga", "P", "Ga", "P", "Ga", "P", "Ga", "P", "Ga", "P", "Ga", "P", "Ga", "P", "Ga", "P", "P", "P", "P", "Ga", "Ga", "Ga", "Ga", "Ga", "Ga", "P", "P", "P", "P", "P", "P", "Hf", "Hf", "Hf", "Hf", "Hf", "Hf", "Os", "Os", "Os", "Os", "Os", "Os", "Hf", "Hf", "Hf", "Hf", "Hf", "Hf", "Os", "Os", "Os", "Os", "Os", "Os", "Hf", "Hf", "Hf", "Hf", "Hf", "Hf", "Os", "Os", "Os", "Os", "Os", "Os"], "cartesian_positions_angstrom": [[-5.155, 4.992, -15.419], [-3.213, 7.713, -15.411], [-0.639, 5.905, -15.41], [-2.576, 3.182, -15.388], [1.916, 4.075, -15.389], [-0.028, 1.355, -15.365], [-5.476, 7.255, -13.748], [-2.87, 5.436, -13.77], [-3.551, 9.979, -13.758], [-0.987, 8.198, -13.746], [-0.356, 3.634, -13.73], [1.598, 6.345, -13.689], [-5.111, 5.058, -12.185], [-0.617, 6.019, -12.179], [-3.149, 7.546, -12.121], [1.922, 3.933, -12.143], [-2.681, 3.208, -12.055], [-0.076, 1.345, -12.001], [-3.494, 9.801, -11.183], [-0.382, 3.736, -11.128], [-5.699, 6.957, -9.886], [1.768, 6.963, -9.774], [-1.964, 6.772, -9.766], [-3.76, 5.14, -9.786], [-0.001, 5.464, -9.362], [-0.007, 0.324, -9.287], [-5.716, 8.158, -7.8], [-1.886, 8.171, -7.804], [-1.983, 2.73, -7.706], [-3.862, 4.116, -7.68], [-3.824, 9.572, -7.671], [0.006, 4.005, -7.612], [-3.854, 5.464, -5.757], [-1.932, 6.83, -5.831], [-7.692, 5.473, -5.732], [-5.764, 6.833, -5.82], [-0.006, 5.463, -5.737], [-1.93, 1.354, -5.792], [-1.927, 8.175, -3.854], [-3.854, 4.088, -3.854], [-5.781, 8.175, -3.854], [-3.854, 9.538, -3.854], [-1.927, 2.725, -3.854], [0.0, 4.088, -3.854], [-3.854, 5.45, -1.927], [-1.927, 6.812, -1.927], [-7.708, 5.45, -1.927], [-5.781, 6.812, -1.927], [0.0, 5.45, -1.927], [-1.927, 1.362, -1.927], [-1.927, 8.175, 0.0], [-3.854, 4.088, 0.0], [-5.781, 8.175, 0.0], [-3.854, 9.538, 0.0], [-1.927, 2.725, 0.0], [0.0, 4.088, 0.0], [-3.854, 5.45, 1.927], [-1.927, 6.812, 1.927], [-7.708, 5.45, 1.927], [-5.781, 6.812, 1.927], [0.0, 5.45, 1.927], [-1.927, 1.362, 1.927], [-1.927, 8.175, 3.854], [-3.854, 4.088, 3.854], [-5.781, 8.175, 3.854], [-3.854, 9.538, 3.854], [-1.927, 2.725, 3.854], [0.0, 4.088, 3.854], [-3.835, 5.464, 5.747], [-1.923, 6.839, 5.809], [-7.71, 5.467, 5.742], [-5.771, 6.811, 5.802], [-0.025, 5.448, 5.748], [-1.952, 1.343, 5.812], [-0.05, 3.983, 7.618], [-3.851, 9.536, 7.66], [-3.822, 4.109, 7.681], [-1.875, 8.224, 7.739], [-5.787, 8.172, 7.742], [-1.977, 2.644, 7.789], [-3.852, 5.688, 9.384], [-3.854, 11.043, 9.396], [-0.058, 5.38, 9.412], [-1.859, 6.928, 9.714], [-5.767, 6.968, 9.797], [1.789, 6.765, 9.829], [-3.4, 9.484, 11.26], [-0.176, 3.26, 11.355], [-2.875, 4.797, 11.427], [0.16, 0.92, 12.301], [-3.069, 7.199, 12.306], [-0.548, 5.5, 12.366], [-2.444, 2.527, 12.321], [2.065, 3.537, 12.363], [-5.07, 4.478, 12.487], [1.714, 5.833, 13.942], [-5.367, 6.776, 13.946], [-0.893, 7.681, 13.968], [-0.242, 3.165, 13.979], [-3.452, 9.503, 14.003], [-2.795, 4.931, 14.029], [0.086, 0.877, 15.62], [-0.558, 5.408, 15.637], [2.016, 3.603, 15.626], [-2.475, 2.674, 15.631], [-3.127, 7.222, 15.636], [-5.055, 4.494, 15.664], [1.694, 5.859, 17.236], [-3.447, 9.495, 17.236], [-0.876, 7.674, 17.245], [-0.234, 3.138, 17.236], [-5.372, 6.772, 17.232], [-2.801, 4.948, 17.244], [2.013, 3.596, 18.859], [-3.125, 7.227, 18.871], [-0.558, 5.409, 18.877], [0.087, 0.868, 18.859], [-5.05, 4.501, 18.871], [-2.483, 2.681, 18.872], [1.685, 5.861, 20.496], [-3.444, 9.495, 20.48], [-0.88, 7.676, 20.508], [-0.239, 3.138, 20.498], [-5.371, 6.776, 20.487], [-2.802, 4.954, 20.502]]}, "structure_relaxed_in_r2scan": {"lattice_angstrom": [[3.854, 5.45, 0.0], [-7.707, 5.45, 0.0], [-0.515, 3.957, 37.518]], "species": ["Hf", "Hf", "Hf", "Hf", "Hf", "Hf", "Os", "Os", "Os", "Os", "Os", "Os", "Hf", "Hf", "Hf", "Hf", "Hf", "Hf", "P", "P", "P", "P", "P", "Ga", "Ga", "Ga", "Ga", "Ga", "Ga", "P", "P", "P", "Ga", "P", "Ga", "P", "Ga", "P", "Ga", "P", "Ga", "P", "Ga", "P", "Ga", "P", "Ga", "P", "Ga", "P", "Ga", "P", "Ga", "P", "Ga", "P", "Ga", "P", "Ga", "P", "Ga", "P", "Ga", "P", "Ga", "P", "Ga", "P", "Ga", "P", "Ga", "P", "Ga", "P", "P", "P", "P", "Ga", "Ga", "Ga", "Ga", "Ga", "Ga", "P", "P", "P", "P", "P", "P", "Hf", "Hf", "Hf", "Hf", "Hf", "Hf", "Os", "Os", "Os", "Os", "Os", "Os", "Hf", "Hf", "Hf", "Hf", "Hf", "Hf", "Os", "Os", "Os", "Os", "Os", "Os", "Hf", "Hf", "Hf", "Hf", "Hf", "Hf", "Os", "Os", "Os", "Os", "Os", "Os"], "cartesian_positions_angstrom": [[-5.143, 5.045, -15.411], [-3.212, 7.766, -15.414], [-0.638, 5.962, -15.41], [-2.568, 3.228, -15.384], [1.924, 4.138, -15.414], [-0.006, 1.412, -15.362], [-5.454, 7.325, -13.773], [-2.882, 5.495, -13.788], [-3.534, 10.027, -13.795], [-0.968, 8.239, -13.766], [-0.334, 3.714, -13.764], [1.604, 6.397, -13.735], [-5.096, 5.076, -12.148], [-0.637, 6.087, -12.179], [-3.175, 7.592, -12.139], [1.936, 4.069, -12.235], [-2.632, 3.206, -12.03], [0.033, 1.428, -11.978], [-3.502, 9.845, -11.227], [-0.342, 3.798, -11.152], [-5.732, 6.873, -9.87], [1.736, 7.014, -9.799], [-2.0, 6.769, -9.766], [-3.71, 5.056, -9.776], [-0.009, 5.499, -9.377], [-0.06, 0.304, -9.298], [-5.737, 8.124, -7.83], [-1.914, 8.166, -7.81], [-1.994, 2.724, -7.709], [-3.881, 4.093, -7.648], [-3.864, 9.547, -7.669], [-0.0, 4.009, -7.634], [-3.867, 5.464, -5.76], [-1.942, 6.827, -5.823], [-7.699, 5.458, -5.746], [-5.78, 6.833, -5.814], [-0.012, 5.454, -5.756], [-1.93, 1.351, -5.785], [-1.927, 8.175, -3.854], [-3.854, 4.088, -3.854], [-5.781, 8.175, -3.854], [-3.854, 9.538, -3.854], [-1.927, 2.725, -3.854], [0.0, 4.088, -3.854], [-3.854, 5.45, -1.927], [-1.927, 6.812, -1.927], [-7.708, 5.45, -1.927], [-5.781, 6.812, -1.927], [0.0, 5.45, -1.927], [-1.927, 1.362, -1.927], [-1.927, 8.175, 0.0], [-3.854, 4.088, 0.0], [-5.781, 8.175, 0.0], [-3.854, 9.538, 0.0], [-1.927, 2.725, 0.0], [0.0, 4.088, 0.0], [-3.854, 5.45, 1.927], [-1.927, 6.812, 1.927], [-7.708, 5.45, 1.927], [-5.781, 6.812, 1.927], [0.0, 5.45, 1.927], [-1.927, 1.362, 1.927], [-1.927, 8.175, 3.854], [-3.854, 4.088, 3.854], [-5.781, 8.175, 3.854], [-3.854, 9.538, 3.854], [-1.927, 2.725, 3.854], [0.0, 4.088, 3.854], [-3.853, 5.481, 5.759], [-1.937, 6.854, 5.794], [-7.733, 5.501, 5.736], [-5.787, 6.842, 5.805], [-0.033, 5.456, 5.775], [-1.967, 1.378, 5.795], [-0.066, 4.067, 7.676], [-3.897, 9.603, 7.649], [-3.86, 4.121, 7.679], [-1.952, 8.272, 7.705], [-5.823, 8.218, 7.76], [-1.978, 2.691, 7.777], [-3.875, 5.717, 9.384], [-3.886, 11.104, 9.422], [-0.136, 5.455, 9.534], [-1.932, 7.002, 9.646], [-5.776, 7.01, 9.813], [1.764, 6.818, 9.774], [-3.37, 9.496, 11.292], [-0.168, 3.157, 11.513], [-2.792, 4.784, 11.438], [0.19, 0.873, 12.383], [-2.991, 7.18, 12.23], [-0.49, 5.409, 12.415], [-2.434, 2.461, 12.291], [2.11, 3.449, 12.36], [-5.009, 4.436, 12.485], [1.759, 5.792, 14.002], [-5.317, 6.724, 14.008], [-0.842, 7.638, 13.991], [-0.192, 3.082, 14.093], [-3.398, 9.449, 14.032], [-2.772, 4.875, 14.047], [0.128, 0.818, 15.637], [-0.511, 5.354, 15.625], [2.058, 3.539, 15.633], [-2.444, 2.623, 15.621], [-3.078, 7.172, 15.608], [-5.008, 4.45, 15.661], [1.737, 5.815, 17.265], [-3.403, 9.444, 17.256], [-0.836, 7.632, 17.263], [-0.194, 3.093, 17.27], [-5.324, 6.725, 17.258], [-2.757, 4.907, 17.257], [2.056, 3.548, 18.872], [-3.081, 7.181, 18.872], [-0.513, 5.364, 18.88], [0.13, 0.822, 18.87], [-5.008, 4.455, 18.878], [-2.44, 2.638, 18.871], [1.725, 5.817, 20.503], [-3.402, 9.449, 20.491], [-0.839, 7.634, 20.515], [-0.196, 3.099, 20.508], [-5.33, 6.733, 20.498], [-2.757, 4.918, 20.503]]}}, {"contact_face": "(100)", "contact_strains_percent": [5.2, -5.2], "area_angstrom2": 84.0, "formula": "Ga48Hf40Os32P51", "electron_barrier_eV": 1.04, "hole_barrier_eV": 1.2, "interface_energy_J_per_m2": 0.86, "rough_electron_barriers_at_the_semiconductors_upper_and_lower_faces_from_the_field_in_its_middle_eV": [0.95, 1.13], "k_mesh": [4, 2, 1], "largest_force_eV_per_angstrom": 0.06, "relaxation_settled": true, "thickest_mixed_layer_angstrom": 0.0, "contact_atoms": 72, "contact_atoms_over_3.6_angstrom_from_the_semiconductors": 52, "structure_from_the_learned_potential": {"lattice_angstrom": [[3.854, 5.45, 0.0], [-11.561, 5.45, 0.0], [-2.158, 2.239, 39.061]], "species": ["Hf", "Hf", "Hf", "Hf", "Hf", "Hf", "Hf", "Hf", "Os", "Os", "Os", "Os", "Os", "Os", "Os", "Os", "Hf", "Hf", "Hf", "Hf", "Hf", "Hf", "Hf", "Hf", "P", "P", "Ga", "P", "Ga", "P", "P", "Ga", "Ga", "Ga", "Ga", "P", "P", "P", "P", "Ga", "Ga", "Ga", "Ga", "Ga", "Ga", "P", "P", "P", "P", "Ga", "P", "Ga", "P", "Ga", "P", "Ga", "P", "Ga", "P", "Ga", "P", "Ga", "P", "Ga", "P", "Ga", "P", "Ga", "P", "Ga", "P", "Ga", "P", "Ga", "P", "Ga", "P", "Ga", "P", "Ga", "P", "Ga", "P", "Ga", "P", "Ga", "P", "Ga", "P", "Ga", "P", "Ga", "P", "Ga", "P", "Ga", "P", "Ga", "P", "Ga", "P", "Ga", "P", "Ga", "P", "P", "P", "P", "P", "Ga", "Ga", "Ga", "Ga", "Ga", "Ga", "Ga", "Ga", "P", "P", "P", "P", "P", "P", "Hf", "Hf", "Hf", "Hf", "Hf", "Hf", "Hf", "Hf", "Os", "Os", "Os", "Os", "Os", "Os", "Os", "Os", "Hf", "Hf", "Hf", "Hf", "Hf", "Hf", "Hf", "Hf", "Os", "Os", "Os", "Os", "Os", "Os", "Os", "Os", "Hf", "Hf", "Hf", "Hf", "Hf", "Hf", "Hf", "Hf", "Os", "Os", "Os", "Os", "Os", "Os", "Os", "Os"], "cartesian_positions_angstrom": [[-7.132, 8.1, -17.216], [-2.82, 8.758, -17.197], [-4.75, 6.029, -17.178], [-2.349, 3.974, -17.174], [0.093, 1.965, -17.186], [-9.064, 5.37, -17.186], [2.023, 4.698, -17.169], [-0.423, 6.705, -17.153], [-9.268, 7.771, -15.583], [-4.978, 8.435, -15.533], [-7.355, 10.509, -15.516], [-2.1, 1.612, -15.516], [-4.528, 3.625, -15.511], [-0.159, 4.316, -15.514], [-2.635, 6.329, -15.499], [-6.917, 5.696, -15.489], [-2.851, 8.736, -13.959], [-7.109, 8.091, -13.967], [0.254, 2.062, -13.92], [-2.388, 3.962, -13.883], [-4.774, 5.988, -13.86], [-0.581, 6.563, -13.83], [-9.033, 5.384, -13.848], [2.104, 4.628, -13.805], [-2.063, 1.519, -13.012], [-0.196, 4.475, -11.98], [-9.41, 7.585, -11.772], [-7.786, 9.383, -11.71], [-5.639, 7.881, -11.633], [-7.774, 4.14, -11.655], [-3.988, 4.396, -11.626], [-1.819, 8.087, -11.526], [-1.984, 3.086, -11.193], [-0.01, 5.472, -9.758], [-7.688, 10.792, -9.74], [-9.636, 6.721, -9.615], [-1.897, 1.374, -9.62], [-5.789, 6.829, -9.547], [-1.892, 6.879, -9.548], [-7.664, 5.401, -9.638], [-3.837, 5.552, -9.574], [-9.653, 8.141, -7.719], [-5.793, 8.191, -7.657], [-1.904, 2.726, -7.662], [-1.894, 8.214, -7.628], [0.017, 4.098, -7.793], [-7.742, 9.52, -7.74], [-3.816, 4.106, -7.702], [-7.7, 4.072, -7.694], [-7.709, 5.453, -5.777], [-5.78, 6.807, -5.762], [-3.841, 5.459, -5.768], [-1.906, 6.802, -5.76], [-0.006, -0.012, -5.791], [-9.645, 6.805, -5.785], [0.012, 5.433, -5.806], [-1.92, 1.354, -5.769], [-5.781, 8.175, -3.854], [-7.708, 4.088, -3.854], [-5.781, 2.725, -3.854], [-3.854, 4.088, -3.854], [1.927, 2.725, -3.854], [-7.708, 9.538, -3.854], [-1.927, 2.725, -3.854], [0.0, 4.088, -3.854], [-7.708, 5.45, -1.927], [-5.781, 6.812, -1.927], [-3.854, 5.45, -1.927], [-1.927, 6.812, -1.927], [0.0, 0.0, -1.927], [-9.634, 6.812, -1.927], [0.0, 5.45, -1.927], [-1.927, 1.362, -1.927], [-5.781, 8.175, 0.0], [-7.708, 4.088, 0.0], [-1.927, 8.175, 0.0], [-3.854, 4.088, 0.0], [1.927, 2.725, 0.0], [-7.708, 9.538, 0.0], [-1.927, 2.725, 0.0], [0.0, 4.088, 0.0], [-7.708, 5.45, 1.927], [-5.781, 6.812, 1.927], [-3.854, 5.45, 1.927], [-1.927, 6.812, 1.927], [0.0, 0.0, 1.927], [-9.634, 6.812, 1.927], [0.0, 5.45, 1.927], [-1.927, 1.362, 1.927], [-5.781, 8.175, 3.854], [-7.708, 4.088, 3.854], [-5.781, 2.725, 3.854], [-3.854, 4.088, 3.854], [1.927, 2.725, 3.854], [-7.708, 9.538, 3.854], [-1.927, 2.725, 3.854], [0.0, 4.088, 3.854], [-7.732, 5.489, 5.741], [-5.782, 6.814, 5.796], [-3.854, 5.466, 5.728], [-1.918, 6.804, 5.786], [-0.014, -0.009, 5.78], [-9.669, 6.829, 5.827], [0.019, 5.456, 5.741], [-1.919, 1.385, 5.829], [-3.861, 4.055, 7.633], [-7.734, 4.115, 7.628], [0.029, 4.105, 7.688], [-7.72, 9.504, 7.692], [-1.989, 8.214, 7.669], [-5.78, 8.181, 7.724], [-9.597, 8.097, 7.844], [-1.881, 2.716, 7.814], [-0.054, 5.811, 9.256], [-3.917, 5.59, 9.338], [-7.605, 5.163, 9.703], [-7.601, 10.503, 9.802], [-5.906, 6.914, 9.75], [-9.676, 6.686, 9.806], [-2.122, 7.05, 9.751], [-1.894, 1.501, 9.896], [-4.308, 3.876, 11.092], [0.191, 4.37, 11.144], [-0.165, 6.882, 11.954], [-6.596, 3.384, 11.997], [0.49, 2.073, 12.034], [-6.886, 8.313, 12.03], [-4.582, 6.228, 12.108], [-2.061, 4.053, 12.165], [2.437, 4.983, 12.116], [-8.778, 5.568, 12.146], [-2.341, 6.532, 13.652], [-4.301, 3.824, 13.695], [-9.017, 7.969, 13.691], [-4.779, 8.595, 13.691], [-6.659, 5.89, 13.704], [-1.818, 1.807, 13.697], [0.132, 4.552, 13.725], [-7.074, 10.688, 13.755], [-0.163, 6.913, 15.338], [-6.439, 3.486, 15.349], [-2.08, 4.187, 15.367], [0.363, 2.169, 15.363], [-4.502, 6.214, 15.371], [-6.885, 8.283, 15.377], [2.286, 4.893, 15.376], [-8.804, 5.558, 15.404], [-1.832, 1.808, 16.971], [-4.257, 3.834, 16.973], [-6.649, 5.881, 17.002], [-9.049, 7.941, 16.994], [0.099, 4.535, 16.966], [-2.322, 6.561, 16.975], [-4.726, 8.604, 16.998], [-7.12, 10.665, 17.003], [-2.077, 4.19, 18.615], [-4.486, 6.222, 18.63], [-6.889, 8.276, 18.63], [2.262, 4.879, 18.613], [-0.152, 6.915, 18.615], [-6.415, 3.496, 18.63], [-8.816, 5.549, 18.632], [0.335, 2.154, 18.615], [-1.831, 1.813, 20.245], [-4.249, 3.841, 20.271], [-6.657, 5.877, 20.259], [-9.059, 7.934, 20.252], [0.098, 4.536, 20.231], [-2.318, 6.571, 20.266], [-4.734, 8.604, 20.266], [-7.132, 10.663, 20.244]]}, "structure_relaxed_in_r2scan": {"lattice_angstrom": [[3.854, 5.45, 0.0], [-11.561, 5.45, 0.0], [-2.144, 2.248, 39.073]], "species": ["Hf", "Hf", "Hf", "Hf", "Hf", "Hf", "Hf", "Hf", "Os", "Os", "Os", "Os", "Os", "Os", "Os", "Os", "Hf", "Hf", "Hf", "Hf", "Hf", "Hf", "Hf", "Hf", "P", "P", "Ga", "P", "Ga", "P", "P", "Ga", "Ga", "Ga", "Ga", "P", "P", "P", "P", "Ga", "Ga", "Ga", "Ga", "Ga", "Ga", "P", "P", "P", "P", "Ga", "P", "Ga", "P", "Ga", "P", "Ga", "P", "Ga", "P", "Ga", "P", "Ga", "P", "Ga", "P", "Ga", "P", "Ga", "P", "Ga", "P", "Ga", "P", "Ga", "P", "Ga", "P", "Ga", "P", "Ga", "P", "Ga", "P", "Ga", "P", "Ga", "P", "Ga", "P", "Ga", "P", "Ga", "P", "Ga", "P", "Ga", "P", "Ga", "P", "Ga", "P", "Ga", "P", "Ga", "P", "P", "P", "P", "P", "Ga", "Ga", "Ga", "Ga", "Ga", "Ga", "Ga", "Ga", "P", "P", "P", "P", "P", "P", "Hf", "Hf", "Hf", "Hf", "Hf", "Hf", "Hf", "Hf", "Os", "Os", "Os", "Os", "Os", "Os", "Os", "Os", "Hf", "Hf", "Hf", "Hf", "Hf", "Hf", "Hf", "Hf", "Os", "Os", "Os", "Os", "Os", "Os", "Os", "Os", "Hf", "Hf", "Hf", "Hf", "Hf", "Hf", "Hf", "Hf", "Os", "Os", "Os", "Os", "Os", "Os", "Os", "Os"], "cartesian_positions_angstrom": [[-7.14, 8.111, -17.214], [-2.815, 8.766, -17.203], [-4.751, 6.037, -17.189], [-2.34, 3.986, -17.174], [0.089, 1.973, -17.185], [-9.07, 5.38, -17.197], [2.02, 4.711, -17.164], [-0.414, 6.718, -17.158], [-9.269, 7.793, -15.589], [-4.985, 8.448, -15.544], [-7.349, 10.527, -15.534], [-2.086, 1.628, -15.576], [-4.526, 3.638, -15.528], [-0.157, 4.324, -15.543], [-2.632, 6.339, -15.524], [-6.917, 5.705, -15.511], [-2.839, 8.71, -13.971], [-7.114, 8.069, -13.963], [0.264, 2.053, -13.919], [-2.356, 4.004, -13.883], [-4.78, 5.958, -13.875], [-0.578, 6.562, -13.839], [-9.043, 5.327, -13.878], [2.076, 4.61, -13.802], [-2.059, 1.536, -13.083], [-0.211, 4.505, -12.01], [-9.427, 7.549, -11.787], [-7.772, 9.316, -11.713], [-5.6, 7.821, -11.646], [-7.77, 4.112, -11.668], [-3.954, 4.442, -11.632], [-1.76, 8.085, -11.557], [-1.978, 3.072, -11.219], [-0.031, 5.466, -9.766], [-7.704, 10.783, -9.752], [-9.656, 6.714, -9.609], [-1.907, 1.365, -9.627], [-5.804, 6.815, -9.538], [-1.893, 6.9, -9.548], [-7.682, 5.389, -9.657], [-3.828, 5.564, -9.57], [-9.656, 8.137, -7.724], [-5.799, 8.191, -7.667], [-1.904, 2.722, -7.676], [-1.895, 8.224, -7.641], [0.015, 4.098, -7.782], [-7.747, 9.521, -7.739], [-3.812, 4.113, -7.697], [-7.708, 4.077, -7.693], [-7.712, 5.454, -5.783], [-5.782, 6.813, -5.762], [-3.84, 5.464, -5.772], [-1.907, 6.815, -5.761], [-0.007, -0.014, -5.8], [-9.646, 6.808, -5.779], [0.007, 5.435, -5.811], [-1.921, 1.356, -5.769], [-5.781, 8.175, -3.854], [-7.708, 4.088, -3.854], [-5.781, 2.725, -3.854], [-3.854, 4.088, -3.854], [1.927, 2.725, -3.854], [-7.708, 9.538, -3.854], [-1.927, 2.725, -3.854], [0.0, 4.088, -3.854], [-7.708, 5.45, -1.927], [-5.781, 6.812, -1.927], [-3.854, 5.45, -1.927], [-1.927, 6.812, -1.927], [0.0, 0.0, -1.927], [-9.634, 6.812, -1.927], [0.0, 5.45, -1.927], [-1.927, 1.362, -1.927], [-5.781, 8.175, 0.0], [-7.708, 4.088, 0.0], [-1.927, 8.175, 0.0], [-3.854, 4.088, 0.0], [1.927, 2.725, 0.0], [-7.708, 9.538, 0.0], [-1.927, 2.725, 0.0], [0.0, 4.088, 0.0], [-7.708, 5.45, 1.927], [-5.781, 6.812, 1.927], [-3.854, 5.45, 1.927], [-1.927, 6.812, 1.927], [0.0, 0.0, 1.927], [-9.634, 6.812, 1.927], [0.0, 5.45, 1.927], [-1.927, 1.362, 1.927], [-5.781, 8.175, 3.854], [-7.708, 4.088, 3.854], [-5.781, 2.725, 3.854], [-3.854, 4.088, 3.854], [1.927, 2.725, 3.854], [-7.708, 9.538, 3.854], [-1.927, 2.725, 3.854], [0.0, 4.088, 3.854], [-7.733, 5.487, 5.745], [-5.777, 6.807, 5.784], [-3.849, 5.453, 5.745], [-1.918, 6.805, 5.787], [-0.022, -0.015, 5.783], [-9.675, 6.822, 5.818], [0.014, 5.446, 5.755], [-1.928, 1.379, 5.823], [-3.857, 4.052, 7.651], [-7.735, 4.121, 7.626], [0.006, 4.076, 7.683], [-7.736, 9.474, 7.666], [-1.99, 8.211, 7.684], [-5.777, 8.18, 7.709], [-9.62, 8.073, 7.856], [-1.892, 2.685, 7.832], [-0.082, 5.776, 9.274], [-3.914, 5.611, 9.353], [-7.547, 5.148, 9.72], [-7.593, 10.423, 9.797], [-5.901, 6.946, 9.751], [-9.686, 6.644, 9.821], [-2.14, 7.09, 9.783], [-1.899, 1.422, 9.875], [-4.265, 3.917, 11.124], [0.188, 4.376, 11.185], [-0.088, 6.938, 11.94], [-6.546, 3.348, 11.969], [0.496, 2.078, 12.067], [-6.926, 8.315, 12.053], [-4.588, 6.275, 12.115], [-2.046, 4.143, 12.24], [2.428, 5.022, 12.103], [-8.763, 5.532, 12.145], [-2.327, 6.559, 13.689], [-4.276, 3.877, 13.725], [-9.015, 7.984, 13.718], [-4.764, 8.616, 13.691], [-6.66, 5.927, 13.72], [-1.788, 1.854, 13.734], [0.147, 4.565, 13.759], [-7.077, 10.712, 13.759], [-0.141, 6.938, 15.332], [-6.425, 3.512, 15.343], [-2.067, 4.212, 15.391], [0.368, 2.191, 15.373], [-4.483, 6.245, 15.372], [-6.878, 8.302, 15.389], [2.295, 4.916, 15.381], [-8.798, 5.579, 15.403], [-1.822, 1.83, 16.987], [-4.246, 3.858, 16.979], [-6.638, 5.9, 17.002], [-9.04, 7.963, 17.002], [0.108, 4.561, 16.982], [-2.307, 6.591, 16.983], [-4.714, 8.628, 16.998], [-7.112, 10.684, 17.007], [-2.065, 4.208, 18.63], [-4.474, 6.243, 18.635], [-6.878, 8.291, 18.636], [2.275, 4.894, 18.621], [-0.14, 6.931, 18.624], [-6.405, 3.516, 18.63], [-8.806, 5.563, 18.636], [0.348, 2.168, 18.622], [-1.82, 1.831, 20.247], [-4.237, 3.863, 20.258], [-6.643, 5.898, 20.26], [-9.049, 7.953, 20.255], [0.107, 4.552, 20.235], [-2.305, 6.593, 20.262], [-4.72, 8.626, 20.262], [-7.12, 10.677, 20.251]]}}], "notes_on_the_results": {"notes": ["in cell 1 the two interfaces together are rich in the semiconductor's anions, as the search could choose among a face's endings and add atoms; a real contact with fewer to draw on could have another barrier", "the search could add or remove atoms at the chemical potentials given, as if from a reservoir, and the interface energy includes what that gained; had the two crystals been their only source, with pure elements left over, the same cells would give 1.66 J/m², or less if those elements reacted in turn"]}, "run_times": ["structure search with the learned potential PET-MAD, 5 runs (96 to 171 atoms): 338 to 853 s each on 16 vCPUs (AMD EPYC).", "r²SCAN relaxation in our DFT code, 2 runs (125 to 171 atoms): 697 to 761 s each on 16 vCPUs (Intel Xeon).", "r²SCAN single point in our DFT code (125 atoms): 938 s on 16 vCPUs (AMD EPYC).", "r²SCAN single point in our DFT code (171 atoms): 623 s on 16 vCPUs (Intel Xeon)."]}